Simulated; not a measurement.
{"formula": "Ba2SnGe", "space_group": "P2_1/m", "property": "orbital make-up of the electronic states", "method": {"name": "r²SCAN, with Löwdin's projections of the states", "program": "our DFT code", "known_error": "In our tests on 61 crystals, our DFT code and VASP agreed within 0.05 eV on a centre and 1 point on a share nine times in ten, but another choice of orbitals often changes a share by 10 to 60% of itself, and typically moves a centre by 0.1 eV, or by 0.3 for an early metal's d and 0.7 for a metal's p."}, "notes": ["Our DFT code projects the states on free atoms' orbitals, made orthogonal by Löwdin's method, and our own script averages over energy, so counts and shares are approximate.", "A shell's centre is the mean energy of the middle 80% of its filled states, over all its element's atoms, and its marks are the means around their 10% and 90% points. Its count includes its share of the bonds, so a formally empty shell has one too.", "Energies are from the Fermi level, and states are counted down to −17 eV. A shell may have gaps between its marks, so its centre is a mean and needn't be a level. Weight in a distant band can pull a mark far out, and the centre too.", "Densities of states are of both spins, and are converged to about 5%, except beside narrow peaks and in dips. Those at the Fermi level are averaged over about 0.1 eV, so beside a steep edge they take in its tail.", "The rest of the states lies in shells that aren't named, such as most elements' outer s, or in no orbital, as between the atoms. Most metals' empty p shells aren't projected on, so their neighbours' counts and shares take in part of that weight.", "The empty d shell of Ba is projected on for the shares, and not for the counts.", "The d shell of Ba is wide enough to take in part of the neighbours' states, so its weight at the Fermi level can be too high.", "These states are calculated without spin–orbit coupling, which would split Ba 5p and Sn 5p."], "values": {"filled_shells": {"Ba 5p": {"electrons_per_atom": 6.0, "centre_eV": -14.3, "lower_mark_eV": -14.6, "upper_mark_eV": -14.1}, "Sn 5s": {"electrons_per_atom": 1.6, "centre_eV": -7.18, "lower_mark_eV": -9.3, "upper_mark_eV": -4.9}, "Sn 5p": {"electrons_per_atom": 3.5, "centre_eV": -2.01, "lower_mark_eV": -6.2, "upper_mark_eV": -0.8}, "Ge 4s": {"electrons_per_atom": 1.6, "centre_eV": -8.15, "lower_mark_eV": -9.4, "upper_mark_eV": -5.3}, "Ge 4p": {"electrons_per_atom": 3.6, "centre_eV": -1.99, "lower_mark_eV": -5.3, "upper_mark_eV": -0.9}}, "states_at_the_fermi_level_per_eV_per_atom": 0.25, "mean_states_per_eV_per_atom_in_ranges_from_the_fermi_level": {"−1.5 to 0 eV": 0.56, "−0.3 to 0 eV": 0.17, "0 to 0.3 eV": 0.52, "0 to 1.5 eV": 0.72}, "shares_at_the_fermi_level_percent": {"Ba 5d": 58, "Ge 4p": 13, "Sn 5p": 12, "Ge 4s": 2, "Sn 5s": 2, "the rest": 12}, "states_at_the_fermi_level_per_eV_per_atom_of_its_element": {"Ba 5d": 0.29, "Sn 5s": 0.021, "Sn 5p": 0.12, "Ge 4s": 0.024, "Ge 4p": 0.13}}, "structure": {"cell": {"a": 6.718, "b": 4.509, "c": 9.999, "beta": 105.08}, "sites": [["Ba", "2e", 0.1953, 0.25, 0.427], ["Ba", "2e", 0.7124, 0.25, 0.937], ["Sn", "2e", 0.6455, 0.25, 0.2833], ["Ge", "2e", 0.1485, 0.25, 0.7858]], "relaxed_in": "r²SCAN", "starting_structure": "a calculated one from the Alexandria database"}, "ground_state": {"method": "r²SCAN", "program": "our DFT code", "energy_above_hull_meV_per_atom": 14, "magnetic_order": "none"}, "notes_on_the_results": {"notes": ["Within 1.5 eV of the Fermi level the density of states, per eV and atom and averaged over about 0.1 eV, is highest (1.21) at −1.40 eV. It stays above half of that from −1.73 to −0.78 eV, which reaches beyond those 1.5 eV. Within 1.5 eV of the Fermi level it is lowest (0.16) at −0.15 eV."]}, "run_times": {"this_property": ["Our DFT code, r²SCAN single point with density of states, 2 runs (8 atoms, 192 k-points, 1,050-point k-mesh for the density of states): 40 to 44 s each on 16 vCPUs (AMD EPYC).", "Of these, the runs added for the analysis of the shells (methods run: r²SCAN) used 12 vCPU-minutes.", "Of these, the runs added for the analysis of the Fermi level (methods run: r²SCAN) used 11 vCPU-minutes.", "A calculation may also rest on runs that weren't added for it."]}}